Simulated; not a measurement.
{"formula": "Na2AgCrCl6", "space_group": "P2_1/c", "property": "electric field gradients and quadrupole couplings", "method": {"name": "r²SCAN+U (U = 1 eV on Cr)", "program": "dft", "known_error": "In our tests on 74 crystals, none a known magnet or with a U, 83 quadrupole couplings lay typically 10% from the measured ones, but small ones can be far off, and in four salts with nearly degenerate d orbitals Fe's Mössbauer splittings were mostly 1.6 to 3 times too large."}, "notes": ["The gradients are for atoms at rest. Vzz is the tensor's principal value of largest size. A coupling is the size of eQVzz/h, for the isotope's tabulated quadrupole moment Q (Stone, IAEA, INDC(NDS)-0833, 2021). A site's number counts its element's sites in the structure's order.", "The gradients are those of the magnetic state, whose order, uneven filling of the orbitals or slight distortion can give a site a gradient or an asymmetry that the structure's symmetry forbids. Where it makes a site's atoms differ, the largest is given. An NQR line leaves out the hyperfine field of that order, which would split it.", "The remaining notes are on the crystal's structure and ground state.", "In our tests on five chlorides and bromides, the gap in r²SCAN with a U was up to 1.5 eV too narrow.", "r²SCAN+U can choose the wrong magnetic order, or give one to a crystal that really has none."], "caution": "Some of these results are doubtful; see the notes after them.", "values": {"sites": {"Na": {"Vzz_1e21_V_per_m2": 0.45, "asymmetry": 0.97, "isotope": "23Na", "quadrupole_coupling_size_MHz": 1.13, "highest_NQR_line_MHz": 0.647}, "Ag": {"Vzz_1e21_V_per_m2": 1.01, "asymmetry": 0.95}, "Cr": {"Vzz_1e21_V_per_m2": 0.35, "asymmetry": 0.77, "isotope": "53Cr", "quadrupole_coupling_size_MHz": 1.27, "highest_NQR_line_MHz": 0.693}, "Cl1": {"Vzz_1e21_V_per_m2": 12.5, "asymmetry": 0.17, "Vzz_axis": "towards a neighbouring Cr", "isotope": "35Cl", "quadrupole_coupling_size_MHz": 24.6, "highest_NQR_line_MHz": 12.4}, "Cl2": {"Vzz_1e21_V_per_m2": 13.0, "asymmetry": 0.12, "Vzz_axis": "towards a neighbouring Cr", "isotope": "35Cl", "quadrupole_coupling_size_MHz": 25.7, "highest_NQR_line_MHz": 12.9}, "Cl3": {"Vzz_1e21_V_per_m2": 12.4, "asymmetry": 0.27, "Vzz_axis": "towards a neighbouring Cr", "isotope": "35Cl", "quadrupole_coupling_size_MHz": 24.5, "highest_NQR_line_MHz": 12.4}}}, "structure": {"cell": {"a": 6.539, "b": 6.98, "c": 11.575, "beta": 123.84}, "sites": [["Na", "4e", 0.2141, 0.0898, 0.7479], ["Ag", "2a", 0, 0, 0], ["Cr", "2d", 0.5, 0, 0.5], ["Cl", "4e", 0.1426, 0.1747, 0.4383], ["Cl", "4e", 0.2706, 0.7101, 0.4337], ["Cl", "4e", 0.4002, 0.041, 0.2703]], "relaxed_in": "r²SCAN+U (U = 1 eV on Cr)", "starting_structure": "a calculated one from the Alexandria database"}, "ground_state": {"method": "r²SCAN+U", "program": "dft", "energy_above_hull_meV_per_atom": 9, "magnetic_order": "ferromagnetic", "kind_of_order_is_decided_in_this_method": false}, "notes_on_the_results": {"notes": ["By Löwdin's projections, Cl1's p orbital along the axis of Vzz holds 1.72 electrons, and the two across it 1.93 each on average; Cl2's p orbital along the axis of Vzz holds 1.72 electrons, and the two across it 1.93 each on average; Cl3's p orbital along the axis of Vzz holds 1.73 electrons, and the two across it 1.93 each on average. These counts move charge from anions to cations, so they compare only between sites with like neighbours, and to about 0.03 electron. In our tests such counts followed large changes of a gradient, but not always those of about 10%.", "Where the asymmetry is near 1, Vzz's sign and axis say little.", "The remaining notes are on the crystal's structure and ground state.", "The magnetic order is undecided, since the lowest states are too close to rank with confidence.", "The gap depends on the order: in r²SCAN+U and on the same k-points, another state, with opposed spins and no net moment, has a gap that is 0.09 eV wider."]}, "run_times": {"this_property": ["r²SCAN+U single point with electric field gradients (20 atoms, 96 k-points, spin-polarised): 54 s on 16 vCPUs (Intel Xeon).", "r²SCAN+U single point (20 atoms, 96 k-points, spin-polarised): 74 s on 16 vCPUs (Intel Xeon).", "Together these used 34 vCPU-minutes."]}}